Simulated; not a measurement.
{"formula": "Ti5Sn2N3", "space_group": "R-3m", "property": "orbital make-up of the electronic states", "method": {"name": "r²SCAN, with Löwdin's projections of the states", "program": "our DFT code", "known_error": "In our tests on 61 crystals, our DFT code and VASP agreed within 0.05 eV on a centre and 1 point on a share nine times in ten, but another choice of orbitals often changes a share by 10 to 60% of itself, and typically moves a centre by 0.1 eV, or by 0.3 for an early metal's d and 0.7 for a metal's p."}, "notes": ["Our DFT code projects the states on free atoms' orbitals, made orthogonal by Löwdin's method, and our own script averages over energy, so counts and shares are approximate.", "A shell's centre is the mean energy of the middle 80% of its filled states, over all its element's atoms, and its marks are the means around their 10% and 90% points. Its count includes its share of the bonds, so a formally empty shell has one too.", "What a shell has below the lowest energy that is counted, as in the 2s bands of N, O and F, is left out, so its count can be short.", "Energies are from the Fermi level, and states are counted down to −12 eV, or −17 for Sn 5s. A shell may have gaps between its marks, so its centre is a mean and needn't be a level. Weight in a distant band can pull a mark far out, and the centre too.", "Densities of states are of both spins, and are converged to about 5%, except beside narrow peaks and in dips. Those at the Fermi level are averaged over about 0.1 eV, so beside a steep edge they take in its tail.", "The rest of the states lies in shells that aren't named, such as most elements' outer s, or in no orbital, as between the atoms. Most metals' empty p shells aren't projected on, so their neighbours' counts and shares take in part of that weight.", "These states are calculated without spin–orbit coupling, which would split Sn 5p."], "values": {"filled_shells": {"Ti 3d": {"electrons_per_atom": 2.7, "centre_eV": -2.9, "lower_mark_eV": -6.3, "upper_mark_eV": -0.3}, "Sn 5s": {"electrons_per_atom": 1.4, "centre_eV": -8.14, "lower_mark_eV": -11.5, "upper_mark_eV": -3.6}, "Sn 5p": {"electrons_per_atom": 2.9, "centre_eV": -4.1, "lower_mark_eV": -8.9, "upper_mark_eV": -1.7}, "N 2p": {"electrons_per_atom": 4.2, "centre_eV": -5.63, "lower_mark_eV": -6.9, "upper_mark_eV": -4.5}}, "states_at_the_fermi_level_per_eV_per_atom": 0.67, "mean_states_per_eV_per_atom_in_ranges_from_the_fermi_level": {"−1.5 to 0 eV": 0.37, "−0.3 to 0 eV": 0.59, "0 to 0.3 eV": 0.59, "0 to 1.5 eV": 0.77}, "shares_at_the_fermi_level_percent": {"Ti 3d": 82, "N 2p": 7, "Sn 5p": 6, "Sn 5s": 1, "the rest": 3}, "states_at_the_fermi_level_per_eV_per_atom_of_its_element": {"Ti 3d": 1.1, "Sn 5s": 0.05, "Sn 5p": 0.19, "N 2p": 0.15}}, "structure": {"cell": {"a": 3.086, "c": 48.367}, "sites": [["Ti", "3a", 0, 0, 0], ["Ti", "6c", 0, 0, 0.1898], ["Ti", "6c", 0, 0, 0.2856], ["Sn", "6c", 0, 0, 0.0956], ["N", "3b", 0, 0, 0.5], ["N", "6c", 0, 0, 0.3586]], "relaxed_in": "r²SCAN", "starting_structure": "a calculated one, made by putting other elements into a structure from the Materials Project or the Crystallography Open Database and relaxing it with the learned potential PET-OMat"}, "ground_state": {"method": "r²SCAN", "program": "our DFT code", "energy_above_hull_meV_per_atom": 26, "magnetic_order": "none"}, "notes_on_the_results": {"notes": ["Within 1.5 eV of the Fermi level the density of states, per eV and atom and averaged over about 0.1 eV, is highest (0.95) at +0.70 eV. Within 1.5 eV of the Fermi level it is lowest (0.25) at −1.20 eV."]}, "run_times": {"this_property": ["Our DFT code, r²SCAN single point with density of states (10 atoms, 13×13×13 k-mesh, 24×24×24 k-mesh for the density of states): 55 s on 16 vCPUs (AMD EPYC)."]}}